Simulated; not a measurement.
{"formula": "Sr2GdSbO6", "space_group": "P2_1/c", "property": "magnetic ground state among collinear orders", "method": {"name": "r²SCAN", "program": "dft", "known_error": "On compounds whose moments are Gd's in our tests, it told rightly whether a magnet has a net moment or is an antiferromagnet in 74 of 88, and gave a net moment to 14 of the 68 antiferromagnets. Its competing phases and elements may have used one too. Put on one zero, their energies agreed within 0.13 meV per atom in nine of ten, but about one magnetic run in fifty ended in another state."}, "notes": ["The moments are spins alone, and a site's is that within a sphere whose radius is about 0.4 of its atom's shortest bond.", "The values with spin–orbit coupling rest on a further run, with no atom moved and the spins started along c. All the others leave it out.", "The gap in r²SCAN is typically 20 to 30% too narrow, by our tests."], "caution": "Some of these results are doubtful; see the notes after them.", "values": {"magnetic_order": "antiferromagnetic", "kind_of_order_is_decided_in_this_method": false, "net_moment_μB_per_formula_unit": 0.0, "site_moments_μB": {"Gd": [6.84, -6.84]}, "with_spin_orbit": {"sizes_of_spin_moments_μB": {"Gd": 6.8}}, "without_it_on_the_same_k_points": {"sizes_of_spin_moments_μB": {"Gd": 6.84}}, "list_of_orders": [{"order": "spins opposed in all of the Gd–Gd pairs at 5.84 Å, half at 5.86 Å, half at 5.88 Å and all at 5.91 Å", "energy_meV_per_magnetic_atom": -0.1}, {"order": "spins opposed in none of the Gd–Gd pairs at 5.84 Å, half at 5.86 Å, half at 5.88 Å and all at 5.91 Å", "energy_meV_per_magnetic_atom": -0.1}, {"order": "the ground state's order (spins opposed in none of the Gd–Gd pairs at 5.84 Å, all at 5.86 Å, all at 5.88 Å and none at 5.91 Å)", "energy_meV_per_magnetic_atom": -0.1}, {"order": "spins opposed in all of the Gd–Gd pairs at 5.84 Å, all at 5.86 Å, none at 5.88 Å and none at 5.91 Å", "energy_meV_per_magnetic_atom": -0.1}, {"order": "parallel spins", "energy_meV_per_magnetic_atom": 0}]}, "structure": {"cell": {"a": 5.841, "b": 5.915, "c": 10.124, "beta": 124.95}, "sites": [["Sr", "4e", 0.2594, 0.0367, 0.7504], ["Gd", "2a", 0, 0, 0], ["Sb", "2d", 0.5, 0, 0.5], ["O", "4e", 0.1863, 0.0241, 0.2674], ["O", "4e", 0.27, 0.6962, 0.0414], ["O", "4e", 0.3525, 0.2275, 0.0449]], "relaxed_in": "r²SCAN", "starting_structure": "a calculated one from the Open Quantum Materials Database"}, "ground_state": {"method": "r²SCAN", "program": "dft", "energy_above_hull_meV_per_atom": 0}, "notes_on_the_results": {"notes": ["By their coarse meshes of k-points, the list's energies can be several meV off.", "The lowest orders that were compared lie within 1 meV per magnetic atom of each other, so in this method the crystal would order only below about 10 K, if at all, unless other pairs of spins couple more strongly.", "Learned potentials relaxed some other structures of this formula and put them higher, and DFT didn't calculate them, so one may still be lower.", "The magnetic order is undecided, since the lowest states are too close to rank with confidence. One of them has a net moment of 7.0 μB per formula unit, and the values are for another. Spins are parallel out to 5.84 Å, and opposed in all of the Gd–Gd pairs at 5.86 Å and in all at 5.88 Å. The spins form alternating (001) layers, 4.1 Å apart.", "This is the lowest state found from eight collinear starts. The list's distances and energies, per Gd, are from rougher runs with fewer k-points, on the structure relaxed from parallel spins. With the full k-points, and relaxed only where that promised a gain, this state lies 0.1 meV per Gd below parallel spins. Relaxing this order promised next to no gain, so its structure is the one to which the parallel start relaxed. The gap depends on the order: in r²SCAN and on the same k-points, another state, with a net moment of 7.0 μB per formula unit, has a gap that is 0.17 eV narrower. The list leaves out further states, from −0.1 up."]}}